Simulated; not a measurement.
{"formula": "Rb2FeNpO6", "space_group": "Fm-3m", "property": "Mössbauer parameters", "of": {"nucleus": "237Np"}, "method": {"name": "r²SCAN", "program": "dft", "known_error": "In our tests its isomer shifts missed 6 measured ones by 6 mm/s on average, of a range of 92."}, "notes": ["The parameters are for atoms at rest. They are calculated with harder PAW data than usual. Velocities are for the γ ray of 59.54 keV. They are calculated without the U, on the structure and in the magnetic order that r²SCAN+U gave. The coupling is eQVzz, for the ground level's tabulated quadrupole moment Q of +3886 mb (Stone, IAEA, INDC(NDS)-0833, 2021).", "The isomer shift is against NpAl₂, from the density at the nucleus by a straight line that is fitted to the measured shifts of 6 sites. So few sites, of which only one is in a metal, make the known error itself unsure. The one of Np(VI) was missed by 16 mm/s when it was left out of the fit. We haven't compared this nucleus's calculated couplings with measured ones.", "Spin–orbit coupling is left out, which can move the gradients at and beside Np. In our tests it moved some heavy elements' by next to nothing, and Bi's in Bi₂Se₃ by over half.", "The gradients are those of the magnetic state, whose order, uneven filling of the orbitals or slight distortion can give a site a gradient or an asymmetry that the structure's symmetry forbids.", "The remaining notes are on the crystal's structure and ground state.", "In our tests on oxides, the gap in r²SCAN with a U missed measured ones by 0.5 eV on average, and was about as often too wide as too narrow.", "With spin–orbit coupling a gap in r²SCAN+U is usually too narrow, so it needn't be nearer the real one than the gap without.", "r²SCAN+U can choose the wrong magnetic order, or give one to a crystal that really has none."], "values": {"sites": {"Np": {"isomer_shift_mm_per_s": -77, "quadrupole_coupling_mm_per_s": null}}}, "structure": {"cell": {"a": 8.213}, "sites": [["Rb", "8c", 0.25, 0.25, 0.25], ["Fe", "4a", 0, 0, 0], ["Np", "4b", 0.5, 0.5, 0.5], ["O", "24e", 0.2524, 0, 0]], "relaxed_in": "r²SCAN+U (U = 2.5 eV on Fe and 1 eV on Np)", "starting_structure": "a calculated one from the Alexandria database"}, "ground_state": {"method": "r²SCAN+U", "program": "dft", "energy_above_hull_meV_per_atom": 129, "magnetic_order": "antiferromagnetic"}, "notes_on_the_results": {"notes": ["At Np the calculation gives a quadrupole coupling eQVzz of −0.36 mm/s, from Vzz = −0.182 along ⟨100⟩ (towards a neighbouring O) and η = 0, with Vzz in 10²¹ V/m².", "No quadrupole coupling is given as a value, since the f shell may be partly filled, and this calculation can't be relied on for which of its orbitals are filled.", "No hyperfine field is given, since at Np it usually comes mostly from the 5f electrons' orbital moment, which needs spin–orbit coupling.", "The structure's symmetry would allow no gradient at Np, but the magnetic order, or a distortion too slight to be shown, breaks that symmetry."]}, "run_times": {"this_property": ["r²SCAN single point (20 atoms, 36 k-points, spin-polarised): 16 s on 4 vCPUs (AMD EPYC).", "r²SCAN single point (20 atoms, 150 k-points, spin-polarised): 27 s on 16 vCPUs (Intel Xeon).", "r²SCAN single point with electric field gradients (20 atoms, 150 k-points, spin-polarised, 800 eV cutoff): 15 s on 16 vCPUs (AMD EPYC).", "Together these used 12 vCPU-minutes."]}}